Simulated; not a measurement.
{"series": "β-Hydride elimination from Et in HfEt3Z, in the gas", "what_changes": "the ligand Z, which stays", "about": "These values are gathered from the members' own records, and the series may have further members that aren't given here. A pair of members is compared in the methods that have both. The methods disagree on it if two put it in opposite orders, each by more than any stated margin, and it's otherwise too close to tell if one is within that margin. Signs are counted likewise. A percentage is null where the mean size is within the margin. Agreement between methods doesn't show that they're right.", "quantities": [{"quantity": "the reaction's enthalpy at 298 K, in kJ/mol", "methods_and_checks": ["Single points, in Gaussian bases, on PBE0-D3(BJ) structures, with shared vibrational and spin–orbit terms. CCSD(T) is in a triple-zeta basis, with MP2's correction to quadruple zeta. A member may never have been made. The check that follows covers only the members that are marked as within it. On 16 measured enthalpies of reductive elimination (of H2, CH4, SiH4 or a halogen, mostly from groups 13 and 14), ωB97M-V is off by a mean of 11 kJ/mol (3.7%), and passes the marks that were set beforehand."], "members": [{"member": "HfCpEt3 (Z = Cp)", "ωB97M-V": 116.0, "PBE0-D3(BJ)": 126.3, "r²SCAN-D4": 117.6, "ωB97M(2)": 112.7, "CCSD(T)": 111.1}, {"member": "Hf(MeCp)Et3 (Z = MeCp, methylcyclopentadienyl)", "ωB97M-V": 116.8, "PBE0-D3(BJ)": 129.4, "r²SCAN-D4": 120.3, "ωB97M(2)": 116.8, "CCSD(T)": 113.4}, {"member": "HfEt4 (Z = Et)", "ωB97M-V": 123.4, "PBE0-D3(BJ)": 138.7, "r²SCAN-D4": 132.8, "ωB97M(2)": 128.3, "CCSD(T)": 122.8}], "agreement": {"margin": 4.0, "all methods": {"on_each_member's_sign": {"agree": 3, "disagree": 0}, "on_each_pair's_order": {"agree": 2, "disagree": 0, "too_close_to_tell": 1}}, "PBE0-D3(BJ) against ωB97M-V": {"on_each_member's_sign": {"agree": 3, "disagree": 0}, "on_each_pair's_order": {"agree": 2, "disagree": 0, "too_close_to_tell": 1}, "mean_difference": 12.7, "mean_absolute_difference_as_percent_of_the_mean_size": 10.7, "mean_absolute_difference_in_changes_between_members_as_percent_of_their_mean_size": 67.6}, "r²SCAN-D4 against ωB97M-V": {"on_each_member's_sign": {"agree": 3, "disagree": 0}, "on_each_pair's_order": {"agree": 2, "disagree": 0, "too_close_to_tell": 1}, "mean_difference": 4.83, "mean_absolute_difference_as_percent_of_the_mean_size": 4.1, "mean_absolute_difference_in_changes_between_members_as_percent_of_their_mean_size": 105.4}, "ωB97M(2) against ωB97M-V": {"on_each_member's_sign": {"agree": 3, "disagree": 0}, "on_each_pair's_order": {"agree": 2, "disagree": 0, "too_close_to_tell": 1}, "mean_difference": 0.533, "mean_absolute_difference_as_percent_of_the_mean_size": 2.3, "mean_absolute_difference_in_changes_between_members_as_percent_of_their_mean_size": 110.8}, "CCSD(T) against ωB97M-V": {"on_each_member's_sign": {"agree": 3, "disagree": 0}, "on_each_pair's_order": {"agree": 2, "disagree": 0, "too_close_to_tell": 1}, "mean_difference": -2.97, "mean_absolute_difference_as_percent_of_the_mean_size": 2.5, "mean_absolute_difference_in_changes_between_members_as_percent_of_their_mean_size": 58.1}}}, {"quantity": "the saddle point's enthalpy over the separate reactants at 298 K, in kJ/mol", "methods_and_checks": ["Single points, in Gaussian bases, on PBE0-D3(BJ) structures, with shared vibrational and spin–orbit terms. CCSD(T) is in a triple-zeta basis, with MP2's correction to quadruple zeta. A member may never have been made. The check that follows covers only the members that are marked as within it. A check on 9 measured activation energies (of β-hydride elimination from alkyls of B, Al and Ga, and of the decay of SiH4, Si2H6 and GeH4) missed its marks, as only 5 gave a saddle in PBE0. With ωB97M-V added for such saddles, 9 of the same cases give one, and ωB97M-V is off by a mean of 10 kJ/mol (6.3%), and most on Si2H6, whose saddle lies under its products. Its changes between like molecules are 83% off, and too few are clear for a verdict."], "members": [{"member": "HfCpEt3 (Z = Cp)", "note": "PBE0-D3(BJ) gave no saddle here that could be followed down to both sides, so for this barrier the structures and vibrations of the saddle and the reactants are ωB97M-V's. In enthalpy the saddle lies below the separate products, so parting those takes more than this barrier.", "ωB97M-V": 109.6, "PBE0-D3(BJ)": 115.3, "r²SCAN-D4": 105.4, "ωB97M(2)": 105.9, "CCSD(T)": 108.2}, {"member": "Hf(MeCp)Et3 (Z = MeCp, methylcyclopentadienyl)", "note": "PBE0-D3(BJ) gave no saddle here that could be followed down to both sides, so for this barrier the structures and vibrations of the saddle and the reactants are ωB97M-V's. In enthalpy the saddle lies below the separate products, so parting those takes more than this barrier.", "ωB97M-V": 107.1, "PBE0-D3(BJ)": 113.5, "r²SCAN-D4": 103.6, "ωB97M(2)": 103.8, "CCSD(T)": 106.3}, {"member": "HfEt4 (Z = Et)", "note": "In enthalpy the saddle lies below the separate products, so parting those takes more than this barrier.", "ωB97M-V": 105.3, "PBE0-D3(BJ)": 118.5, "r²SCAN-D4": 109.4, "ωB97M(2)": 105.0, "CCSD(T)": 105.8}], "agreement": {"margin": 4.0, "all methods": {"on_each_member's_sign": {"agree": 3, "disagree": 0}, "on_each_pair's_order": {"agree": 0, "disagree": 0, "too_close_to_tell": 3}}, "PBE0-D3(BJ) against ωB97M-V": {"on_each_member's_sign": {"agree": 3, "disagree": 0}, "on_each_pair's_order": {"agree": 0, "disagree": 0, "too_close_to_tell": 3}, "mean_difference": 8.43, "mean_absolute_difference_as_percent_of_the_mean_size": 7.9, "mean_absolute_difference_in_changes_between_members_as_percent_of_their_mean_size": null}, "r²SCAN-D4 against ωB97M-V": {"on_each_member's_sign": {"agree": 3, "disagree": 0}, "on_each_pair's_order": {"agree": 0, "disagree": 0, "too_close_to_tell": 3}, "mean_difference": -1.2, "mean_absolute_difference_as_percent_of_the_mean_size": 3.7, "mean_absolute_difference_in_changes_between_members_as_percent_of_their_mean_size": null}, "ωB97M(2) against ωB97M-V": {"on_each_member's_sign": {"agree": 3, "disagree": 0}, "on_each_pair's_order": {"agree": 0, "disagree": 0, "too_close_to_tell": 3}, "mean_difference": -2.43, "mean_absolute_difference_as_percent_of_the_mean_size": 2.3, "mean_absolute_difference_in_changes_between_members_as_percent_of_their_mean_size": null}, "CCSD(T) against ωB97M-V": {"on_each_member's_sign": {"agree": 3, "disagree": 0}, "on_each_pair's_order": {"agree": 0, "disagree": 0, "too_close_to_tell": 3}, "mean_difference": -0.567, "mean_absolute_difference_as_percent_of_the_mean_size": 0.8, "mean_absolute_difference_in_changes_between_members_as_percent_of_their_mean_size": null}}}]}